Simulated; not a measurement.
{"formula": "YSc2Cu3", "space_group": "P4/mmm", "property": "optical response and colour of a metal", "method": {"name": "r²SCAN", "program": "dft", "known_error": "In our tests on 21 metals, its reflectance near 633 nm missed the measured one by 4 percentage points in the median, but by 19 to 28 in copper, TiN and AuAl₂, and in an earlier test by 38 in VN."}, "notes": ["The spectrum is that of independent particles, without local fields or spin–orbit coupling. The free electrons' damping isn't calculated, but taken as 0.1 eV. The transitions between bands are smeared by 0.1 eV, and their lifetimes, which would smooth peaks and dips, are left out.", "A reflectance is a flat surface's at normal incidence, and the colour is that of its mirror reflection in daylight. They and ε are means over polarisations. The film is free-standing and has that mean ε, and the sunlight is AM1.5G. The sphere is far smaller than the wavelength, and a value for a range is a mean over photon energy. The dip is the lowest clear local minimum from 390 to 750 nm, and its place is only rough.", "r²SCAN puts the filled d bands of Cu too high, so any transitions from them begin too low, in a true metal by some tenths of an eV.", "The lowest plasmon is taken as the first energy at which ε₁ rises through zero with an ε₂ under 2, or under 5 if that zero is sharp. The strongest peak of energy loss can lie far higher. Over 8 eV ε₁ often grazes zero, so the plasmon can be many eV wide, and another zero could have counted. Its energy hasn't been tested against measurement."], "structure": {"cell": {"a": 3.319, "c": 9.88}, "sites": [["Y", "1a", 0, 0, 0], ["Sc", "2g", 0, 0, 0.3403], ["Cu", "1d", 0.5, 0.5, 0.5], ["Cu", "2h", 0.5, 0.5, 0.1916]], "relaxed_in": "r²SCAN", "starting_structure": "a calculated one from the Alexandria database"}, "values": {"unscreened_plasma_energy_of_free_electrons_eV": 4.93, "least_unscreened_plasma_energy_over_polarisations_eV": 4.05, "polarisation_of_plasmon_and_onset": "across c", "lowest_plasmon_eV": 12.52, "interband_onset_eV": null, "reflectance_percent": {"450 nm": 30, "550 nm": 41, "633 nm": 45, "650 nm": 48}, "permittivity_at_633_nm": {"ε1": -2.3, "ε2": 6.8}, "dip_in_reflectance": {"wavelength_nm": 450, "reflectance_percent": 30}, "interband_ε2": {"0.5 eV": 84, "0.75 eV": 50, "1 eV": 20, "1.25 eV": 11, "1.5 eV": 7.4, "2 eV": 6.8, "3 eV": 7.7, "5 eV": 8.5}, "plasmonic_quality_−ε1/ε2_at_633_nm": 0.33, "colour_CIELAB": {"L*": 70, "a*": -1, "b*": 12, "C*": 12}, "sunlight_absorbed_by_an_opaque_piece_percent": 39, "daylight_through_a_10_nm_film_percent": 48, "width_of_hyperbolic_range_eV": 0.0, "absorption_of_a_small_sphere_in_water_um2_per_um3": {"400 to 700 nm": 28, "700 to 1350 nm": 7.7}, "mean_interband_ε2_from_800_to_2500_nm": 30}, "ground_state": {"method": "r²SCAN", "program": "dft", "energy_above_hull_meV_per_atom": 16, "magnetic_order": "none"}, "notes_on_the_results": {"notes": ["The free electrons' plasma energy is 4.93 eV (5.3 across c and 4.0 along c). The plasmon is given for light polarised across c, where the crystal conducts best. That polarisation's ε₁ first rises through zero at 2.42 eV, but with an ε₂ of 7.3 that is too damped to count as a plasmon. The lowest zero that is sharp, or has little loss, is the plasmon at 12.52 eV.", "Up to 8 eV, the mean ε₂ of the transitions between bands has local peaks of 7.9 at 2.2 eV and 10 at 3.8 eV. For light polarised across c, the ε₂ of the transitions between bands is already over 1 at 0.3 eV, the lowest energy that is looked at, so no onset is given. A clear window, in which it stays under 1 just above the plasmon, is looked for only where the plasmon lies under 5 eV.", "At 633 nm, depending on the polarisation, it reflects 43% across c and 47% along c, a contrast of 4 points.", "Between 0.5 and 5 eV, a small sphere of it in water absorbs with its most prominent peak at 2.48 eV, where its cross-section for each volume is 32 μm² per μm³ and ε is −1.1 + 6.3i for the polarisation that absorbs most. By 5 eV that cross-section has risen further, to 58. The sphere's plasmon needs ε₁ near −3.5 and a small ε₂.", "From 4.64 eV to 4.95 eV, ε₁ is negative for one polarisation and positive for another, and that is the widest of several such stretches. But to count as hyperbolic it has to be larger in size than ε₂ in both, and no such range is 0.05 eV wide. Within that stretch it comes nearest at 4.76 eV, where ε is 1.1 + 8.4i across c and −1.2 + 7.8i along c."]}, "run_times": {"this_property": ["r²SCAN single point with independent-particle optics (6 atoms, 486 k-points, 96 bands, k·p interpolation between the k-points): 37 s on 4 vCPUs (AMD EPYC)."]}}